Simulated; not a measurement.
{"formula": "FeSn3(PO4)6", "space_group": "R3", "property": "magnetic ground state among collinear orders", "method": {"name": "r²SCAN+U (U = 2.5 eV on Fe)", "program": "dft", "known_error": "On oxides and halides with a U in our tests, it told rightly whether a magnet has a net moment or is an antiferromagnet in 158 of 184, missed measured ordered moments by 0.3 μB on average, and gave an order to 10 of 11 that really have none. Its competing phases and elements may have used any of our builds. Put on one zero, their energies agreed within 0.13 meV per atom in nine of ten, but about one magnetic run in fifty ended in another state."}, "notes": ["The moments are spins alone, and a site's is that within a sphere whose radius is about 0.4 of its atom's shortest bond.", "A label such as O1 counts that element's sites, in the structure's order.", "The values with spin–orbit coupling rest on a further run, with no atom moved and the spins started along c. All the others leave it out.", "In our tests on oxides, the gap in r²SCAN with a U missed measured ones by 0.5 eV on average, and was about as often too wide as too narrow."], "caution": "Some of these results are doubtful; see the notes after them.", "values": {"magnetic_order": "ferromagnetic", "kind_of_order_is_decided_in_this_method": true, "net_moment_μB_per_formula_unit": 8.0, "magnetisation_T": 0.2, "site_moments_μB": {"Fe": 4.05, "O1": 0.04, "O2": 0.33, "O3": 0.11, "O4": 0.04, "O5": 0.09, "O6": 0.05, "O7": 0.03, "O8": 0.28}, "with_spin_orbit": {"sizes_of_spin_moments_μB": {"Fe": 4.05, "O": {"from": 0.03, "to": 0.33}}, "net_spin_moment_μB_per_formula_unit": 8.0}, "without_it_on_the_same_k_points": {"sizes_of_spin_moments_μB": {"Fe": 4.05, "O": {"from": 0.03, "to": 0.33}}, "net_spin_moment_μB_per_formula_unit": 8.0}, "list_of_orders": [{"order": "parallel spins", "energy_meV_per_magnetic_atom": 0}, {"order": "spins opposed in 1/3 of the Fe–Fe pairs at 8.57 Å and 1/3 at 8.92 Å", "energy_meV_per_magnetic_atom": 3.0}, {"order": "spins opposed in none of the Fe–Fe pairs at 8.57 Å and all at 8.92 Å", "energy_meV_per_magnetic_atom": 3.9}, {"order": "spins opposed in 2/3 of the Fe–Fe pairs at 8.57 Å and 1/3 at 8.92 Å", "energy_meV_per_magnetic_atom": 4.7}]}, "structure": {"cell": {"a": 8.572, "c": 22.273}, "sites": [["Fe", "3a", 0, 0, -0.0005], ["Sn", "3a", 0, 0, 0.2149], ["Sn", "3a", 0, 0, 0.4967], ["Sn", "3a", 0, 0, 0.71], ["P", "9b", -0.0009, 0.2896, 0.1058], ["P", "9b", -0.0013, 0.7118, 0.6062], ["O", "9b", -0.0278, 0.7959, 0.2673], ["O", "9b", 0.0421, 0.2084, 0.0506], ["O", "9b", 0.0774, 0.2181, 0.7635], ["O", "9b", 0.0076, 0.8083, 0.5479], ["O", "9b", 0.1788, 0.7326, 0.3257], ["O", "9b", 0.1376, 0.4745, 0.8295], ["O", "9b", 0.1356, 0.4896, 0.1085], ["O", "9b", 0.1901, 0.7478, 0.6201]], "relaxed_in": "r²SCAN+U (U = 2.5 eV on Fe)", "starting_structure": "a calculated one from the Materials Project"}, "ground_state": {"method": "r²SCAN+U", "program": "dft", "energy_above_hull_meV_per_atom": 102}, "notes_on_the_results": {"notes": ["By their coarse meshes of k-points, the list's energies can be several meV off.", "The crystal's relaxation moved far from the starting structure.", "This is the lowest state found from six collinear starts. The list's distances and energies, per Fe, are from rougher runs with fewer k-points, on the structure relaxed from parallel spins. With the full k-points, and relaxed only where that promised a gain, the best other state of short period (spins opposed in none of the pairs at 8.57 Å and all at 8.92 Å) lies 3.9 meV per Fe higher. An order that turns over less often, as with two layers up and two down, or unevenly, as with one spin in four, lies closer to parallel spins, at +3.0 meV per Fe with the full k-points, but isn't counted as the best other state. The list leaves out further states, from +5.9 up.", "The electrons with a U may settle in several states, and this is the lowest that a search found in this cell."]}}